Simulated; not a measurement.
{"formula": "YPdGa3", "space_group": "Pnma", "property": "optical response and colour of a metal", "method": {"name": "r²SCAN", "program": "dft", "known_error": "In our tests on 21 metals, its reflectance near 633 nm missed the measured one by 4 percentage points in the median, but by 19 to 28 in copper, TiN and AuAl₂, and in an earlier test by 38 in VN."}, "notes": ["The spectrum is that of independent particles, without local fields or spin–orbit coupling. The free electrons' damping isn't calculated, but taken as 0.1 eV. The transitions between bands are smeared by 0.1 eV, and their lifetimes, which would smooth peaks and dips, are left out.", "A reflectance is a flat surface's at normal incidence, and the colour is that of its mirror reflection in daylight. They and ε are means over polarisations. The film is free-standing and has that mean ε, and the sunlight is AM1.5G. The sphere is far smaller than the wavelength, and a value for a range is a mean over photon energy.", "The lowest plasmon is taken as the first energy at which ε₁ rises through zero with an ε₂ under 2, or under 5 if that zero is sharp. The strongest peak of energy loss can lie far higher. Over 8 eV ε₁ often grazes zero, so the plasmon can be many eV wide, and another zero could have counted. Its energy hasn't been tested against measurement."], "caution": "The crystal's structure or ground state is in some doubt; see the notes after the results.", "values": {"unscreened_plasma_energy_of_free_electrons_eV": 3.87, "least_unscreened_plasma_energy_over_polarisations_eV": 2.68, "polarisation_of_plasmon_and_onset": "along b", "lowest_plasmon_eV": 14.32, "interband_onset_eV": null, "reflectance_percent": {"450 nm": 54, "550 nm": 54, "633 nm": 54, "650 nm": 53}, "permittivity_at_633_nm": {"ε1": 1.8, "ε2": 22}, "interband_ε2": {"0.5 eV": 54, "0.75 eV": 53, "1 eV": 37, "1.25 eV": 26, "1.5 eV": 23, "2 eV": 22, "3 eV": 17, "5 eV": 7.1}, "colour_CIELAB": {"L*": 78, "a*": 0, "b*": 0, "C*": 0}, "sunlight_absorbed_by_an_opaque_piece_percent": 41, "daylight_through_a_10_nm_film_percent": 22, "width_of_hyperbolic_range_eV": 0.0, "absorption_of_a_small_sphere_in_water_um2_per_um3": {"400 to 700 nm": 13, "700 to 1350 nm": 5.7}, "mean_interband_ε2_from_800_to_2500_nm": 38}, "structure": {"cell": {"a": 8.216, "b": 4.219, "c": 10.692}, "sites": [["Y", "4c", 0.1951, 0.25, 0.0167], ["Pd", "4c", 0.0945, 0.25, 0.3556], ["Ga", "4c", 0.0708, 0.25, 0.5957], ["Ga", "4c", 0.367, 0.25, 0.7123], ["Ga", "4c", 0.3914, 0.25, 0.3144]], "relaxed_in": "r²SCAN", "starting_structure": "a calculated one from the Alexandria database"}, "ground_state": {"method": "r²SCAN", "program": "dft", "energy_above_hull_meV_per_atom": 48, "magnetic_order": "none"}, "notes_on_the_results": {"notes": ["The free electrons' plasma energy is 3.87 eV (3.3 along a, 5.2 along b and 2.7 along c). The plasmon is given for light polarised along b, where the crystal conducts best. That polarisation's ε₁ first rises through zero at 1.67 eV, but with an ε₂ of 16 that is too damped to count as a plasmon. The lowest zero that is sharp, or has little loss, is the plasmon at 14.32 eV.", "For light polarised along b, the ε₂ of the transitions between bands is already over 1 at 0.3 eV, the lowest energy that is looked at, so no onset is given. A clear window, in which it stays under 1 just above the plasmon, is looked for only where the plasmon lies under 5 eV.", "At 633 nm, by axis, ε is −1.7 + 27i along a, 3.1 + 18i along b and 3.9 + 21i along c. Depending on the polarisation, it reflects 60% along a, 49% along b and 52% along c, a contrast of 10 points by the unrounded values.", "The absorption of a small sphere of it in water has no strong, clear peak between 0.5 and 5 eV, but rises to 76 μm² per μm³ by 5 eV. The sphere's plasmon needs ε₁ near −3.5 and a small ε₂.", "From 0.35 eV to 1.67 eV, ε₁ is negative for one polarisation and positive for another, and that is the widest of several such stretches. But to count as hyperbolic it has to be larger in size than ε₂ in both, and no such range is 0.05 eV wide. Within that stretch it comes nearest at 0.52 eV, where ε is 3.9 + 49i along a, −92 + 66i along b and 23 + 74i along c.", "The remaining notes are on the crystal's structure and ground state.", "Another structure of this formula, one built by analogy in space group Cmcm, lies 44 meV per atom below the crystal."]}, "run_times": {"this_property": ["r²SCAN single point with independent-particle optics (20 atoms, 168 k-points, 84-point k-mesh for the optics, 288 bands, k·p interpolation between the k-points): 2.1 min on 16 vCPUs (Intel Xeon)."]}}